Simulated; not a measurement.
{"formula": "Y3Sc7Ni4", "space_group": "C2/m", "property": "plasma frequency and Fermi velocity", "method": {"name": "r²SCAN", "program": "The DFT code and BoltzTraP2 26.3.1", "known_error": "In our tests on 28 metals, its plasma frequencies missed the measured ones by 13% in the median and were mostly too high, most of all in the magnets Fe and FeSn, at 1.7 and 2.6 times the measured."}, "notes": ["BoltzTraP2 interpolated the bands from 574 irreducible k-points. The sums over the Fermi surface are at 300 K, without spin–orbit coupling. The plasma frequency is Drude's, unscreened. All electrons are taken to have one mean free path λ, which isn't calculated. Correlations that make electrons heavier are left out."], "values": {"plasma_frequency_eV": 2.05, "rms_fermi_velocity_1e5_m_per_s": 2.22, "resistivity_times_mean_free_path_1e-16_ohm_m2": 27.1, "lowest_plasma_frequency_eV": 1.36, "highest_plasma_frequency_eV": 2.66, "resistivity_times_mean_free_path_along_best_axis_1e-16_ohm_m2": 16.8, "resistivity_times_mean_free_path_along_worst_axis_1e-16_ohm_m2": 55.8}, "structure": {"cell": {"a": 18.076, "b": 3.617, "c": 11.244, "beta": 124.9}, "sites": [["Y", "2a", 0, 0, 0], ["Y", "4i", 0.3151, 0, 0.3254], ["Sc", "2c", 0, 0, 0.5], ["Sc", "4i", 0.1609, 0, 0.3889], ["Sc", "4i", 0.3145, 0, 0.9705], ["Sc", "4i", 0.4931, 0, 0.2696], ["Ni", "4i", 0.1288, 0, 0.8227], ["Ni", "4i", 0.3493, 0, 0.776]], "relaxed_in": "r²SCAN", "starting_structure": "a calculated one from the Alexandria database"}, "ground_state": {"method": "r²SCAN", "program": "dft", "energy_above_hull_meV_per_atom": 89, "magnetic_order": "none"}, "notes_on_the_results": {"notes": ["The plasma frequency is 2.66 eV along b, 1.93 along c and 1.36 normal to the bc plane, with a root mean square of 2.05. On their own k-mesh, these sums have 0.70 states per eV and atom at the Fermi level.", "The resistivity times λ is 16.8 × 10⁻¹⁶ Ω m² along b, 30.1 along c and 55.8 normal to the bc plane, with a harmonic mean of 27.1."]}, "run_times": {"this_property": ["r²SCAN single point with band energies, 5 runs (14 atoms, 192 k-points): from 14 s (bands at 88 k-points) to 1.7 min (bands at 574 k-points) on 16 vCPUs, summing to 3.7 min.", "BoltzTraP2, band interpolation and Boltzmann transport, 3 runs (14 atoms, 12 bands): from 2 s (88 irreducible k-points) to 4 s (574 irreducible k-points) on 4 vCPUs (AMD EPYC), summing to 9 s.", "Together these used 60 vCPU-minutes."]}}